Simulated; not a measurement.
{"formula": "Y3SbTe2", "space_group": "Immm", "property": "surface energy and work function", "of": {"face": "(0 0 1)", "termination": "Te, with Y at 0.13 Å beneath it as cut"}, "method": {"name": "r²SCAN+rVV10 on a slab", "program": "dft", "known_error": "In our r²SCAN tests, work functions were 0.2 eV too low on average and up to 0.7 (37 faces of 16 crystals), and five elements' mean surface energies within 21% of measurement; compounds' are untested."}, "notes": ["The surface stress is rough: in our test on one face of a metal, it went from 0.8 to 1.9 N/m with the mesh and the thickness.", "The cut breaks 14.9 Y–Te (3.13 Å) bonds per nm², for the two new faces together.", "The slab is bare and stoichiometric. A learned potential (PET-OMat) chose its cut and starting positions, from which r²SCAN+rVV10 relaxed it. A reconstruction may have been missed, and no other thickness was tried.", "The values leave out spin–orbit coupling."], "structure": {"cell": {"a": 4.353, "b": 6.149, "c": 13.082}, "sites": [["Y", "2a", 0, 0, 0], ["Y", "4i", 0, 0, 0.3407], ["Sb", "2d", 0.5, 0, 0.5], ["Te", "4j", 0.5, 0, 0.1691]], "relaxed_in": "r²SCAN+rVV10", "starting_structure": "a calculated one from the Alexandria database", "slab": {"atoms": 12, "thickness_A": 13.1, "surface_cell": {"a": 4.35, "b": 6.15, "gamma": 90.0}}}, "values": {"surface_energy_J_per_m2": 0.86, "work_function_eV": 2.94, "tensile_surface_stress_averaged_over_directions_N_per_m": 0.9, "outer_atoms_move_out_from_slab_middle_A": {"Te": 0.14}}, "ground_state": {"method": "r²SCAN+rVV10", "program": "dft", "energy_above_hull_meV_per_atom": 5, "magnetic_order": "none"}, "run_times": {"this_property": ["The learned potential PET-OMat, first guess at the structure, which DFT may not use (6 atoms): 9 s on 4 vCPUs (AMD EPYC).", "The learned potential PET-OMat, screening and relaxations of candidate slabs, 3 runs (at most 112 atoms): from 34 s (1 face) to 2.0 min (14 faces) on 16 vCPUs (AMD EPYC), summing to 3.2 min.", "r²SCAN+rVV10 relaxation in a fixed cell, 2 runs (cell with vacuum): 44 s (12 atoms, 54 k-points, 4 steps) and 86 s (30 atoms, 27 k-points, 6 steps) on 4 vCPUs (Intel Xeon).", "r²SCAN+rVV10 relaxation in a fixed cell, 3 runs (cell with vacuum): from 50 s (18 atoms, 45 k-points, 6 steps) to 3.4 min (36 atoms, 25 k-points, 6 steps) on 16 vCPUs, summing to 6.8 min.", "r²SCAN+rVV10 single point, 4 runs: from 52 s (12 atoms, 117 k-points, cell with vacuum) to 2.1 min (30 atoms, 65 k-points, cell with vacuum) on 4 vCPUs, summing to 6.3 min.", "r²SCAN+rVV10 single point, 5 runs: from 30 s (6 atoms, 1,248 k-points) to 4.0 min (36 atoms, 56 k-points, cell with vacuum) on 16 vCPUs, summing to 8.2 min.", "Together these used 5.4 vCPU-hours.", "These runs were for 5 cuts of its faces together."]}}